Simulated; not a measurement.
{"formula": "C14H13CuN5O2", "space_group": "P-1", "property": "magnetic ground state among collinear orders", "method": {"name": "r²SCAN+rVV10", "program": "dft", "known_error": "On insulators without a U in our tests, it told rightly whether a magnet has a net moment or is an antiferromagnet in 124 of 135, missed measured ordered moments by 0.4 μB on average, and gave an order to 9 of 22 that really have none. Its competing phases and elements may have used any of our builds. Put on one zero, their energies agreed within 0.13 meV per atom in nine of ten, but about one magnetic run in fifty ended in another state."}, "notes": ["The moments are spins alone, and a site's is that within a sphere whose radius is about 0.4 of its atom's shortest bond.", "A label such as O2 counts that element's sites, in the structure's order.", "r²SCAN makes azides too stable beside N₂. So an azide can seem stable though the real one would release energy by giving off N₂.", "r²SCAN binds monovalent Cu in oxides too weakly against divalent Cu and the metal, by about 0.1 eV for each Cu atom in our test against measurement. So it makes Cu₂O unstable against CuO and Cu, though the real one is stable.", "Without a U, the gap in r²SCAN+rVV10 of a compound with moments on an open d shell can be several times too narrow."], "caution": "Some of these results are doubtful; see the notes after them.", "structure": {"cell": {"a": 6.484, "b": 10.05, "c": 10.422, "alpha": 88.07, "beta": 82.42, "gamma": 75.69}, "sites": [["Cu", "2i", 0.2097, 0.0113, 0.1434], ["C", "2i", 0.1053, 0.5159, 0.8164], ["C", "2i", 0.2015, 0.271, 0.8183], ["C", "2i", 0.2098, 0.8527, 0.3929], ["C", "2i", 0.2251, 0.1482, 0.8952], ["C", "2i", 0.236, 0.7343, 0.4672], ["C", "2i", 0.2371, 0.2647, 0.6848], ["C", "2i", 0.2812, 0.0215, 0.8259], ["C", "2i", 0.2929, 0.6082, 0.4047], ["C", "2i", 0.2956, 0.7276, 0.2028], ["C", "2i", 0.295, 0.1384, 0.6196], ["C", "2i", 0.3059, 0.8919, 0.8894], ["C", "2i", 0.3153, 0.0189, 0.689], ["C", "2i", 0.3234, 0.6049, 0.2707], ["C", "2i", 0.3255, 0.7308, 0.0583], ["O", "2i", 0.1412, 0.3898, 0.8875], ["O", "2i", 0.1927, 0.1594, 0.0204], ["N", "2i", 0.1194, 0.1432, 0.285], ["N", "2i", 0.2243, 0.2218, 0.301], ["N", "2i", 0.2391, 0.8494, 0.2632], ["N", "2i", 0.2859, 0.8719, 0.0128], ["N", "2i", 0.3218, 0.299, 0.3229], ["H", "2i", -0.0036, 0.5165, 0.7449], ["H", "2i", 0.0306, 0.5965, 0.887], ["H", "2i", 0.164, 0.9543, 0.4354], ["H", "2i", 0.2079, 0.7428, 0.5716], ["H", "2i", 0.2205, 0.3582, 0.6284], ["H", "2i", 0.2146, 0.6785, 0.0223], ["H", "2i", 0.257, 0.5326, 0.7675], ["H", "2i", 0.3127, 0.5124, 0.4582], ["H", "2i", 0.3232, 0.1374, 0.515], ["H", "2i", 0.3484, 0.8023, 0.8256], ["H", "2i", 0.3589, 0.9199, 0.6413], ["H", "2i", 0.3648, 0.5081, 0.2195], ["H", "2i", 0.4901, 0.6751, 0.0223]], "relaxed_in": "r²SCAN+rVV10", "starting_structure": "a measured one from the Crystallography Open Database"}, "values": {"magnetic_order": "antiferromagnetic", "kind_of_order_is_decided_in_this_method": true, "net_moment_μB_per_formula_unit": 0.0, "site_moments_μB": {"Cu": [0.6, -0.6], "O2": [0.07, -0.07], "N3": [0.06, -0.06], "N4": [0.06, -0.06], "N5": [0.03, -0.03]}, "list_of_orders": [{"order": "spins opposed in all of the Cu–Cu pairs at 4.35 Å, all at 4.45 Å, none at 7.59 Å and none at 9.99 Å", "energy_meV_per_magnetic_atom": -2.5}, {"order": "spins opposed in all of the Cu–Cu pairs at 4.35 Å, all at 4.45 Å, all at 7.59 Å and none at 9.99 Å", "energy_meV_per_magnetic_atom": -2.4}, {"order": "the ground state's order (spins opposed in all of the Cu–Cu pairs at 4.35 Å, all at 4.45 Å, all at 7.59 Å and all at 9.99 Å)", "energy_meV_per_magnetic_atom": -2.4}, {"order": "spins opposed in none of the Cu–Cu pairs at 4.35 Å, all at 4.45 Å, all at 7.59 Å and all at 9.99 Å", "energy_meV_per_magnetic_atom": -2.4}, {"order": "parallel spins", "energy_meV_per_magnetic_atom": 0}]}, "ground_state": {"method": "r²SCAN+rVV10", "program": "dft", "energy_above_hull_meV_per_atom": 284}, "notes_on_the_results": {"notes": ["By their coarse meshes of k-points, the list's energies can be several meV off.", "Its volume ends 7% smaller than in the measured structure from which it began. The calculation leaves out thermal and zero-point expansion.", "Spins are opposed in all of the Cu–Cu pairs at 4.34 Å and in all at 4.45 Å. The spins form alternating (001) layers, 3.0 to 7.4 Å apart.", "This is the lowest state found from 17 collinear starts. The list's distances and energies, per Cu, are from rougher runs with fewer k-points, on the structure relaxed from parallel spins. With the two compared states relaxed and with the full k-points, this state lies 2.5 meV per Cu below parallel spins. The list leaves out further states, from −2.4 up."]}}